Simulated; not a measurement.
{"subject": "A step of wet etching: the Si–Si bond of Si(OSiH₃)(SiH₃)₂–SiH₃, attacked in water by HO₂⁻, as an oxidant, with 3 further water molecules", "context": "The cluster is a free molecule that stands for one site of silicon under its native oxide, with no lattice to hold it. The etchant is met in the SC-1 clean. Clusters and etchants are crossed systematically, so this needn't be a workable etch, and one step's rate isn't a film's etch rate.", "cluster_smiles": "[SiH3]O[Si:1]([SiH3])([SiH3])[SiH3:2]", "etchant_smiles": "[O-:3][OH:4]", "numbered_atoms": "1 is the centre, 2 leaves it, and 3 or an atom like it attacks, and parts from 4. Protons on N, O, S and halogens are free to move, so the names are of the starting forms.", "total_charge": -1, "method": {"search": "A learned potential (OrbMol-v2), with a correction for the solvent that we fitted to DFT, searched at random for the complexes, intermediates and saddles, with protons passing directly or by way of the other molecules. It kept only paths on which the named etchant breaks the named bond, though a water may bind the centre too, and which leave the cluster's other bonds whole. So an attack by another of the molecules, on another bond or on a capping group may be faster. Most of that search ran on a quicker network that we taught to copy the potential, which then refined the lowest. All structures are closed shells, so no path by way of radicals, or of the solid's own electrons and holes, was searched.", "structures_and_vibrations": "B3LYP-D4 in PySCF, in a C-PCM continuum of water with SMD's radii (but at least 2 Å for metals), then converged the lowest candidates, followed each saddle downhill to both its ends by relaxations in short steps, and gave the vibrations, by differences of its forces. Its basis is def2-SVP on H to F, and def2-TZVP on heavier atoms without the main groups' f functions, with diffuse functions on N, chalcogens and halogens. Every structure, vibration and energy here is from DFT or beyond. ", "energies": "Final energies are single points by PySCF, in the def2-TZVPD basis with density fitting, in SMD's continuum of water at 25 °C, with SMD18's radii for Br and I and at least 2 Å for each metal. Elements past Kr have def2's scalar-relativistic core potentials, and there is no other relativity, no spin–orbit coupling and no counterpoise correction. The second continuum is C-PCM, with 1.2 times the van der Waals radii (1.32 Å for H, and at least 2.4 Å for metals) and no surface tensions. The values in a vacuum are on the same structures. There most ions with two or more negative charges don't bind their last electrons, which only the basis holds in. CCSD(T) is a composite estimate of its basis limit in a vacuum, with ωB97M-V's solvation energy added: Hartree–Fock in quadruple zeta, MP2's correlation extrapolated from triple and quadruple zeta (both by PySCF), and Psi4's DLPNO-CCSD(T) less its local MP2 in triple zeta, with its normal cut-offs, but for a tight one on pairs and looser ones on triples. The bases are jun-cc-pV(n+d)Z for H, B to F and Al to Cl, cc-pwCVnZ for the d block, and aug-cc-pwCVnZ less its highest diffuse shell for the heavier p block, with core potentials from Cu on. The d block's outer cores and the heavier p block's d shells are correlated, and other cores are frozen. On 14 small reactions of ours, the local approximation was 0.014 eV (0.6% of their mean size) from canonical CCSD(T) on average, and at most 0.04 eV (3%), and bound every complex a little too weakly.", "charges_and_bond_orders": "Charges, Wiberg's bond orders (both in intrinsic atomic orbitals) and frontier levels are ωB97M-V's in SMD. Atoms are numbered by their lines in that point's own structure, and angles are in degrees.", "free_energies": "A free energy adds to each method's energy the zero-point and thermal terms of a rigid rotor and harmonic oscillator, with Grimme's free-rotor entropy for soft modes, at 1 mol/L. Each state is the lowest arrangement that was found for it, with no symmetry number or entropy of conformers, so values are for one bond. Changes of conformer and of hydrogen bonds, the moves of protons away from an intermediate's centre or within the reactants' and products' complexes, and a metal's uptake of water are all taken to be fast.", "barriers_and_rates": "The barrier is the largest rise in free energy along the path, from the separate reactants, their complex, or any intermediate that is reached before that rise's top. B3LYP-D4, with estimated thermal terms, judges which minima off the path are so reached. But where such a minimum seemed deep enough to raise the barrier, and its way in lay within about 30 kJ/mol of that top, ωB97M-V at 25 °C settles it for all methods. Every method's barrier is along the path that is lowest by ωB97M-V, which needn't be its own lowest. Rates are Eyring's, with no tunnelling or recrossing. The continuum is that of pure water at 25 °C at every temperature, which is a rough stand-in for a hot or concentrated bath, and its own entropy is counted in the energy. Bringing molecules together costs a gas's entropy here, so a barrier from the separate reactants probably grows too fast with temperature, by roughly 15 kJ/mol in 100 K, and these rates give no reliable activation energy."}, "known_errors": "These calculations missed their check against measurements, in every method. On 31 measured rates of molecules in water, ωB97M-V's barriers are 13 kJ/mol (17%) off on average, which is over a hundredfold in rate. It orders 49 of 53 clearly different pairs of molecules' rates rightly, but its differences are about as far off as the measured ones are large. Against 19 etch rates of Si, Ge and their compounds, each taken as one site's barrier, it's 27 kJ/mol (30%) off, and orders only 16 of 21 clear pairs rightly, so it doesn't predict selectivities. Its 22 activation energies are 30 kJ/mol (51%) too low on average. No molecule tested an oxidation, fluoride's attack on Si, or any bond of Si or Ge but Si–O, and nothing tested HfO₂, ZrO₂, a low-k film or any III–V compound but AlN. For Si–Si and Si–H bonds, ωB97M-V's barriers are 4 kJ/mol (5%) off on average against five etch rates of silicon, in baths with no oxidant. In our oxidations by peroxides, ωB97M-V is on average 14 kJ/mol (about 12% of the barrier) above CCSD(T) at 100 highest saddles whose O–O is over 1.7 Å, by up to 49, but on average level with it at 292 shorter ones. So a barrier with a long O–O is probably too high, and its choice between two mechanisms with unlike O–O lengths is unreliable. The products' complex is the lowest oxidised form that was found, which may lie further steps beyond the last saddle. In our own tests, three new searches in place of the one, with an earlier and less thorough way of following them up, moved 102 barriers by 4 kJ/mol (6%) on average, 13 of them by over 10, and by at most 26. Converging and vibrating the structures again in a triple-zeta basis on every atom moved 21 smaller cases' barriers by 1.2 kJ/mol (1.4%) on average, and by at most 4. The forces leave out the grid's response. Adding it, on a finer grid, moved 34 structures' free energies by 0.3 kJ/mol on average (0.4% of a typical barrier), and by at most 3.", "separate_reactants": {"about": "The zero of every level is the cluster alone at 1 mol/L, and the etchant together with its waters at 1 mol/L, each in the continuum. The etchant's waters are arranged as in a further search, for forms with fewer hydrogen bonds, whose softer vibrations lower the free energy. ", "cluster": {"centre": "Si3", "centre's_charge": 0.5, "centre's_neighbours": [{"atoms": "Si3–Si6", "group": "SiH₃, which leaves", "length_ang": 2.354, "bond_order": 0.96, "charge": 0.36}, {"atoms": "Si3–O2", "group": "O(Si)", "length_ang": 1.665, "bond_order": 0.71, "charge": -1.0, "hydrogen_bonds_accepted": 0, "angle_from_the_leaving_atom": 110}, {"atoms": "Si3–Si4", "group": "SiH₃", "length_ang": 2.354, "bond_order": 0.96, "charge": 0.36, "angle_from_the_leaving_atom": 109}, {"atoms": "Si3–Si5", "group": "SiH₃", "length_ang": 2.349, "bond_order": 0.97, "charge": 0.39, "angle_from_the_leaving_atom": 110}], "highest_filled_eV": -9.349, "lowest_empty_eV": 0.7}, "etchant_with_its_waters": {"molecules": "HO₂⁻ + 3 H₂O", "highest_filled_eV": -8.871, "imaginary_modes_counted_as_real_per_cm": ["54i"]}}, "mechanism": "oxidation in several steps", "lowest_path_found": [{"point": "saddle 1", "what": "Between the two ends of its descents, Si6–O8 forms.", "unstable_mode_per_cm": "69i", "that_mode_mostly_changes": ["Si6–O8"], "free_energy_at_25_C_kJ_per_mol": {"ωB97M-V": 28.4, "PBE0-D3(BJ)": 37.5, "r²SCAN-D4": 28.6, "LC-ωPBE-D3(BJ)": 35.9, "ωB97M-V in C-PCM": 33.4}, "energy_without_thermal_terms_by_ωB97M-V_kJ_per_mol": -40.9, "centre": "Si3", "centre's_charge": 0.48, "centre's_neighbours": [{"atoms": "Si3–Si6", "group": "SiH₃(O), which leaves", "length_ang": 2.338, "bond_order": 0.94, "charge": 0.43}, {"atoms": "Si3–O2", "group": "O(Si)", "length_ang": 1.663, "bond_order": 0.7, "charge": -1.0, "hydrogen_bonds_accepted": 0, "angle_from_the_leaving_atom": 116}, {"atoms": "Si3–Si4", "group": "SiH₃", "length_ang": 2.354, "bond_order": 0.95, "charge": 0.36, "angle_from_the_leaving_atom": 107}, {"atoms": "Si3–Si5", "group": "SiH₃", "length_ang": 2.355, "bond_order": 0.95, "charge": 0.35, "angle_from_the_leaving_atom": 108}], "other_changing_bonds": [{"atoms": "Si6–O8", "length_ang": 2.282, "bond_order": 0.18}], "other_imaginary_modes_counted_as_real_per_cm": ["9i"]}, {"point": "intermediate 1", "what": "an intermediate with the bond whole", "molecules": "Si₅H₁₃O₃⁻ + 3 H₂O", "free_energy_at_25_C_kJ_per_mol": {"ωB97M-V": 26.9, "PBE0-D3(BJ)": 30.9, "r²SCAN-D4": 25.7, "LC-ωPBE-D3(BJ)": 35.9, "ωB97M-V in C-PCM": 21.1}, "energy_without_thermal_terms_by_ωB97M-V_kJ_per_mol": -54.9, "centre": "Si3", "centre's_charge": 0.42, "centre's_neighbours": [{"atoms": "Si3–Si6", "group": "SiH₃(O), which leaves", "length_ang": 2.344, "bond_order": 0.93, "charge": 0.52}, {"atoms": "Si3–O2", "group": "O(Si)", "length_ang": 1.692, "bond_order": 0.67, "charge": -0.99, "hydrogen_bonds_accepted": 1, "angle_from_the_leaving_atom": 113}, {"atoms": "Si3–Si4", "group": "SiH₃", "length_ang": 2.351, "bond_order": 0.96, "charge": 0.36, "angle_from_the_leaving_atom": 112}, {"atoms": "Si3–Si5", "group": "SiH₃", "length_ang": 2.356, "bond_order": 0.96, "charge": 0.35, "angle_from_the_leaving_atom": 108}]}, {"point": "saddle 2", "what": "Between the two ends of its descents, Si3–O7 forms and Si6–O7 breaks.", "unstable_mode_per_cm": "51i", "that_mode_mostly_changes": ["Si3–O7", "Si6–O7"], "free_energy_at_25_C_kJ_per_mol": {"ωB97M-V": 34.0, "PBE0-D3(BJ)": 39.8, "r²SCAN-D4": 33.3, "LC-ωPBE-D3(BJ)": 44.6, "ωB97M-V in C-PCM": 27.5}, "energy_without_thermal_terms_by_ωB97M-V_kJ_per_mol": -45.4, "centre": "Si3", "centre's_charge": 0.47, "centre's_neighbours": [{"atoms": "Si3–Si6", "group": "SiH₃(O), which leaves", "length_ang": 2.328, "bond_order": 0.92, "charge": 0.49}, {"atoms": "Si3–O2", "group": "O(Si)", "length_ang": 1.689, "bond_order": 0.66, "charge": -1.01, "hydrogen_bonds_accepted": 0, "angle_from_the_leaving_atom": 114}, {"atoms": "Si3–Si4", "group": "SiH₃", "length_ang": 2.35, "bond_order": 0.96, "charge": 0.36, "angle_from_the_leaving_atom": 110}, {"atoms": "Si3–Si5", "group": "SiH₃", "length_ang": 2.353, "bond_order": 0.97, "charge": 0.38, "angle_from_the_leaving_atom": 112}, {"atoms": "Si3–O7", "group": "O(O)(Si)", "length_ang": 2.739, "bond_order": 0.09, "charge": -0.56, "hydrogen_bonds_accepted": 1, "angle_from_the_leaving_atom": 47}], "other_changing_bonds": [{"atoms": "Si6–O7", "length_ang": 2.058, "bond_order": 0.26}], "other_imaginary_modes_counted_as_real_per_cm": ["14i"]}, {"point": "intermediate 2", "what": "an adduct", "molecules": "Si₅H₁₃O₃⁻ + 3 H₂O", "free_energy_at_25_C_kJ_per_mol": {"ωB97M-V": 6.6, "PBE0-D3(BJ)": 18.9, "r²SCAN-D4": 10.8, "LC-ωPBE-D3(BJ)": 18.6, "ωB97M-V in C-PCM": 2.7}, "energy_without_thermal_terms_by_ωB97M-V_kJ_per_mol": -70.6, "centre": "Si3", "centre's_charge": 0.57, "centre's_neighbours": [{"atoms": "Si3–Si6", "group": "SiH₃, which leaves", "length_ang": 2.357, "bond_order": 0.94, "charge": 0.35}, {"atoms": "Si3–O2", "group": "O(Si)", "length_ang": 1.817, "bond_order": 0.47, "charge": -1.05, "hydrogen_bonds_accepted": 0, "angle_from_the_leaving_atom": 93}, {"atoms": "Si3–Si4", "group": "SiH₃", "length_ang": 2.348, "bond_order": 0.94, "charge": 0.36, "angle_from_the_leaving_atom": 118}, {"atoms": "Si3–Si5", "group": "SiH₃", "length_ang": 2.361, "bond_order": 0.92, "charge": 0.34, "angle_from_the_leaving_atom": 122}, {"atoms": "Si3–O7", "group": "O(O)", "length_ang": 1.922, "bond_order": 0.4, "charge": -0.52, "hydrogen_bonds_accepted": 2, "angle_from_the_leaving_atom": 91}]}, {"point": "saddle 3", "what": "Between the two ends of its descents, Si6–O7 forms, Si3–Si6 breaks and O7–O8 breaks.", "unstable_mode_per_cm": "334i", "that_mode_mostly_changes": ["O7–O8", "Si6–O7"], "free_energy_at_25_C_kJ_per_mol": {"ωB97M-V": 27.3, "PBE0-D3(BJ)": 25.1, "r²SCAN-D4": -0.3, "LC-ωPBE-D3(BJ)": 50.2, "ωB97M-V in C-PCM": 24.4}, "energy_without_thermal_terms_by_ωB97M-V_kJ_per_mol": -49.4, "centre": "Si3", "centre's_charge": 0.72, "centre's_neighbours": [{"atoms": "Si3–Si6", "group": "SiH₃, which leaves", "length_ang": 2.503, "bond_order": 0.67, "charge": 0.26}, {"atoms": "Si3–O2", "group": "O(Si)", "length_ang": 1.772, "bond_order": 0.49, "charge": -1.01, "hydrogen_bonds_accepted": 2, "angle_from_the_leaving_atom": 162}, {"atoms": "Si3–Si4", "group": "SiH₃", "length_ang": 2.363, "bond_order": 0.91, "charge": 0.3, "angle_from_the_leaving_atom": 91}, {"atoms": "Si3–Si5", "group": "SiH₃", "length_ang": 2.353, "bond_order": 0.92, "charge": 0.31, "angle_from_the_leaving_atom": 91}, {"atoms": "Si3–O7", "group": "O(O)", "length_ang": 1.741, "bond_order": 0.61, "charge": -0.56, "hydrogen_bonds_accepted": 1, "angle_from_the_leaving_atom": 71}], "other_changing_bonds": [{"atoms": "Si6–O7", "length_ang": 2.541, "bond_order": 0.14}, {"atoms": "O7–O8", "length_ang": 1.589, "bond_order": 0.84}]}, {"point": "the products' complex", "molecules": "Si₄H₉O₂⁻ + SiH₄O + 3 H₂O", "free_energy_at_25_C_kJ_per_mol": {"ωB97M-V": -511.0, "PBE0-D3(BJ)": -487.4, "r²SCAN-D4": -503.2, "LC-ωPBE-D3(BJ)": -497.8, "ωB97M-V in C-PCM": -515.7}, "energy_without_thermal_terms_by_ωB97M-V_kJ_per_mol": -586.0, "centre": "Si3", "centre's_charge": 1.07, "centre's_neighbours": [{"atoms": "Si3–Si6", "group": "SiH₃(O), which leaves", "length_ang": 4.233, "bond_order": 0, "charge": 1.02}, {"atoms": "Si3–O2", "group": "O(Si)", "length_ang": 1.667, "bond_order": 0.68, "charge": -1.01, "hydrogen_bonds_accepted": 0}, {"atoms": "Si3–Si4", "group": "SiH₃", "length_ang": 2.361, "bond_order": 0.91, "charge": 0.3}, {"atoms": "Si3–Si5", "group": "SiH₃", "length_ang": 2.361, "bond_order": 0.91, "charge": 0.29}, {"atoms": "Si3–O8", "group": "O", "length_ang": 1.611, "bond_order": 0.9, "charge": -1.0, "hydrogen_bonds_accepted": 3}]}], "barrier": {"at_25_C_kJ_per_mol": {"ωB97M-V": 34.0, "PBE0-D3(BJ)": 39.8, "r²SCAN-D4": 33.3, "LC-ωPBE-D3(BJ)": 50.2, "ωB97M-V in C-PCM": 33.4}, "range_over_the_methods_kJ_per_mol": 16.9, "that_range_as_percent_of_ωB97M-V's_barrier": 50, "by_ωB97M-V_it_runs": "from the separate reactants to saddle 2", "its_parts_by_ωB97M-V_kJ_per_mol": {"energy_in_a_vacuum": -121.4, "the_continuum": 76.1, "zero_point_energy": 15.5, "thermal_enthalpy": -6.0, "minus_T_times_entropy": 69.9}, "the_same_rise_by_the_structures'_B3LYP-D4_kJ_per_mol": 53.2}, "rates": [{"celsius": 25, "barrier_by_ωB97M-V_kJ_per_mol": 34.0, "log10_of_the_rate_per_second_with_1_mol_per_L_of_etchant": {"ωB97M-V": 6.8, "PBE0-D3(BJ)": 5.8, "r²SCAN-D4": 7.0, "LC-ωPBE-D3(BJ)": 4.0, "ωB97M-V in C-PCM": 6.9}, "log10_of_the_dilute_rate_constant_from_the_separate_reactants_by_ωB97M-V_L_per_mol_s": 6.8}, {"celsius": 80, "barrier_by_ωB97M-V_kJ_per_mol": 46.1, "log10_of_the_rate_per_second_with_1_mol_per_L_of_etchant": {"ωB97M-V": 6.0, "PBE0-D3(BJ)": 5.2, "r²SCAN-D4": 6.1, "LC-ωPBE-D3(BJ)": 3.7, "ωB97M-V in C-PCM": 6.4}}], "no_reactants'_complex": "By ωB97M-V at 25 °C, the lowest that was found lies above both the separate reactants and a saddle or held point that leads on from it, so it's left out, and the path starts from the separate reactants.", "another_path": {"mechanism": "oxidation in several steps", "points": [{"point": "saddle 4", "what": "Between the two ends of its descents, Si3–O7 forms.", "unstable_mode_per_cm": "69i", "that_mode_mostly_changes": ["Si3–O7"], "free_energy_at_25_C_kJ_per_mol": {"ωB97M-V": 42.8, "PBE0-D3(BJ)": 48.9, "r²SCAN-D4": 41.2, "LC-ωPBE-D3(BJ)": 51.3, "ωB97M-V in C-PCM": 37.9}, "energy_without_thermal_terms_by_ωB97M-V_kJ_per_mol": -35.2, "centre": "Si3", "centre's_charge": 0.55, "centre's_neighbours": [{"atoms": "Si3–Si6", "group": "SiH₃, which leaves", "length_ang": 2.338, "bond_order": 0.96, "charge": 0.4}, {"atoms": "Si3–O2", "group": "O(Si)", "length_ang": 1.684, "bond_order": 0.68, "charge": -0.99, "hydrogen_bonds_accepted": 1, "angle_from_the_leaving_atom": 115}, {"atoms": "Si3–Si4", "group": "SiH₃", "length_ang": 2.384, "bond_order": 0.9, "charge": 0.28, "angle_from_the_leaving_atom": 104}, {"atoms": "Si3–Si5", "group": "SiH₃", "length_ang": 2.346, "bond_order": 0.95, "charge": 0.36, "angle_from_the_leaving_atom": 114}, {"atoms": "Si3–O7", "group": "O(O)", "length_ang": 2.458, "bond_order": 0.13, "charge": -0.54, "hydrogen_bonds_accepted": 2, "angle_from_the_leaving_atom": 75}]}, "intermediate 2", "saddle 3", "the products' complex"], "barrier_at_25_C_kJ_per_mol": {"ωB97M-V": 42.8, "PBE0-D3(BJ)": 48.9, "r²SCAN-D4": 41.2, "LC-ωPBE-D3(BJ)": 51.3, "ωB97M-V in C-PCM": 37.9}}, "net_reaction": {"about": "That bond's reaction with the neutral reagent, between separate molecules in the continuum with no explicit water, each at 1 mol/L but for water, which is pure. The path's own products may differ from these, as by taking up water. Against eight measured equilibria, ωB97M-V's net reactions are 28 kJ/mol (109%) too favourable for the four in which HF replaces a borate's OH, and 6 (47%) off on average for the rest.", "smiles": "OO + [SiH3]O[Si]([SiH3])([SiH3])[SiH3] >> O + [SiH3]O[Si]([SiH3])([SiH3])O[SiH3]", "free_energy_at_25_C_kJ_per_mol": {"ωB97M-V": -517.2, "PBE0-D3(BJ)": -489.6, "r²SCAN-D4": -503.5, "LC-ωPBE-D3(BJ)": -505.7, "CCSD(T)": -525.7, "ωB97M-V in C-PCM": -519.4}, "energy_without_thermal_terms_by_ωB97M-V_kJ_per_mol": -532.4}, "other_saddles_or_held_points": {"about": "These are the structures' own B3LYP-D4 energies, with no thermal terms, above the separate reactants. None is on the paths above.", "list": [{"between": ["the products' complex", "intermediate 1"], "is_a_saddle": true, "energy_kJ_per_mol": -15.2, "changing_bonds_ang": ["Si–Si 2.44", "Si–O 2.51", "O–O 1.66"]}]}, "starts_in_the_search": 8259, "series": ["Si–SiH₃, with SiH₃ or OSiH₃ on the centre, in which what changes is the number of OSiH₃ groups on the centre", "Si(OSiH₃)(SiH₃)₂–SiH₃ with each etchant"], "structures_ang": {"the separate cluster": ["Si -1.053 0.583 2.616", "O -0.591 -0.292 1.300", "Si 0.070 -0.234 -0.226", "Si 2.271 0.591 -0.116", "Si 0.070 -2.420 -1.088", "Si -1.213 1.175 -1.609", "H 0.110 1.326 3.163", "H -1.571 -0.360 3.632", "H -2.113 1.548 2.233", "H 2.855 0.616 -1.483", "H 2.290 1.974 0.434", "H 3.120 -0.270 0.751", "H -1.315 -2.955 -1.170", "H 0.876 -3.326 -0.227", "H 0.660 -2.408 -2.453", "H -2.615 0.690 -1.710", "H -0.616 1.198 -2.971", "H -1.234 2.564 -1.076"], "saddle 1": ["Si 1.914 -2.034 -0.308", "O 0.597 -1.072 -0.161", "Si -0.826 -0.722 0.625", "Si -2.557 -1.864 -0.487", "Si -0.726 -1.527 2.837", "Si -1.423 1.537 0.712", "O 0.540 3.279 -0.830", "O 0.453 1.852 -0.549", "O 2.755 1.090 -1.830", "O -0.434 0.854 -2.927", "O 2.162 1.548 1.545", "H 2.238 -2.195 -1.744", "H 3.068 -1.429 0.399", "H 1.635 -3.368 0.285", "H -3.853 -1.690 0.222", "H -2.716 -1.345 -1.875", "H -2.273 -3.323 -0.581", "H -2.038 -1.336 3.511", "H 0.313 -0.815 3.629", "H -0.400 -2.980 2.868", "H -0.722 2.460 1.639", "H -2.693 1.264 1.521", "H -2.031 2.201 -0.474", "H -0.139 1.191 -2.041", "H 1.913 1.326 -1.363", "H 2.473 0.521 -2.560", "H -1.321 0.496 -2.776", "H -0.307 3.464 -1.276", "H 1.545 1.660 0.774", "H 2.853 0.955 1.217"], "intermediate 1": ["Si 0.373 0.496 2.951", "O 0.946 0.050 1.470", "Si 0.966 -1.289 0.435", "Si 2.904 -2.527 0.922", "Si -0.897 -2.650 0.915", "Si 0.851 -0.683 -1.826", "O 1.390 1.878 -0.616", "O 0.346 1.154 -1.325", "O -1.892 1.441 0.141", "O -0.802 2.872 -3.127", "O -3.280 2.904 -1.706", "H 0.235 1.970 2.964", "H 1.323 0.074 4.010", "H -0.942 -0.147 3.195", "H 2.992 -2.830 2.378", "H 2.907 -3.820 0.187", "H 4.137 -1.781 0.544", "H -2.162 -1.875 0.766", "H -0.874 -3.214 2.294", "H -0.935 -3.787 -0.043", "H 1.116 -2.169 -2.224", "H -0.477 -0.600 -2.517", "H 2.075 -0.138 -2.485", "H 1.352 1.461 0.271", "H -1.051 1.294 -0.375", "H -2.236 0.554 0.322", "H -0.333 2.258 -2.510", "H -1.690 2.965 -2.723", "H -3.490 3.760 -1.304", "H -2.852 2.379 -0.983"], "saddle 2": ["Si -3.012 3.377 0.383", "O -2.446 1.902 0.824", "Si -1.081 0.928 0.619", "Si -1.575 -0.682 -1.020", "Si -0.843 -0.188 2.676", "Si 0.848 2.097 0.041", "O 1.420 0.130 -0.162", "O 2.229 -0.383 0.934", "O 1.831 -3.432 -1.879", "O 2.335 -0.828 -2.394", "O 1.524 -3.038 0.812", "H -2.597 3.714 -1.002", "H -2.518 4.431 1.304", "H -4.494 3.340 0.450", "H -3.050 -0.862 -1.176", "H -1.007 -2.014 -0.678", "H -1.048 -0.300 -2.359", "H -0.011 0.580 3.644", "H -2.186 -0.358 3.304", "H -0.246 -1.542 2.541", "H 1.201 2.178 -1.408", "H 0.308 3.544 0.169", "H 1.968 2.232 1.017", "H 1.968 -1.338 0.941", "H 1.000 -3.653 -2.326", "H 2.022 -2.490 -2.137", "H 2.019 -0.415 -1.522", "H 3.280 -0.623 -2.451", "H 1.583 -3.234 -0.158", "H 0.577 -3.074 1.015"], "intermediate 2": ["Si -3.581 -1.702 0.385", "O -2.009 -1.510 0.041", "Si -0.621 -0.341 -0.066", "Si 0.509 -1.945 -1.357", "Si -0.438 -0.376 2.287", "Si -1.915 1.277 -1.189", "O 0.889 0.846 -0.020", "O 1.219 1.324 -1.359", "O 0.613 3.204 1.295", "O 3.177 -0.190 1.006", "O 3.880 0.565 -1.537", "H -3.809 -3.047 0.984", "H -4.428 -1.607 -0.838", "H -4.087 -0.689 1.353", "H 1.915 -1.641 -1.741", "H 0.548 -3.246 -0.623", "H -0.230 -2.221 -2.625", "H -1.729 0.050 2.900", "H 0.629 0.449 2.918", "H -0.215 -1.782 2.735", "H -3.324 1.251 -0.693", "H -1.445 2.684 -1.054", "H -2.006 0.990 -2.652", "H 2.158 1.028 -1.474", "H 0.697 2.336 0.823", "H -0.007 3.713 0.752", "H 3.491 0.375 1.728", "H 2.314 0.208 0.722", "H 3.966 -0.229 -2.087", "H 3.838 0.228 -0.611"], "saddle 3": ["Si 1.530 1.789 1.855", "O 0.642 1.130 0.635", "Si -0.056 -0.468 0.316", "Si -1.875 -0.265 1.811", "Si 1.618 -1.901 1.141", "Si -1.166 -2.384 -0.850", "O -0.057 -0.165 -1.399", "O 0.760 1.079 -1.957", "O 3.084 -0.343 -2.449", "O -1.629 2.917 -0.060", "O -2.450 1.148 -2.101", "H 2.981 1.607 1.601", "H 1.191 1.161 3.157", "H 1.223 3.239 1.918", "H -1.755 0.834 2.812", "H -2.045 -1.536 2.571", "H -3.154 -0.040 1.076", "H 1.011 -3.137 1.707", "H 2.522 -2.321 0.029", "H 2.491 -1.309 2.196", "H -1.721 -3.331 0.172", "H -2.324 -2.058 -1.735", "H -0.238 -3.214 -1.679", "H 0.922 1.528 -1.096", "H 2.263 0.175 -2.276", "H 3.030 -1.093 -1.838", "H -1.984 2.374 -0.798", "H -0.817 2.445 0.200", "H -1.642 0.604 -1.976", "H -2.355 1.533 -2.985"], "the products' complex": ["Si 0.509 0.933 3.006", "O 1.110 1.070 1.484", "Si 1.202 0.294 0.011", "Si 3.361 -0.655 -0.097", "Si 0.914 1.979 -1.616", "Si -2.888 1.190 0.631", "O 0.023 -2.073 -2.505", "O 0.071 -0.845 -0.128", "O -2.099 -0.304 -3.087", "O -2.341 -0.050 -0.300", "O 0.002 -2.802 1.686", "H -0.748 0.146 3.010", "H 1.499 0.260 3.884", "H 0.239 2.293 3.530", "H 4.432 0.371 0.056", "H 3.557 -1.668 0.980", "H 3.587 -1.339 -1.402", "H -0.457 2.560 -1.569", "H 1.882 3.099 -1.432", "H 1.125 1.436 -2.987", "H -3.525 0.694 1.880", "H -1.784 2.110 1.010", "H -3.903 1.939 -0.150", "H 0.064 -1.673 -1.590", "H -0.268 -2.987 -2.369", "H -2.304 -0.117 -2.146", "H -1.370 -0.382 -0.192", "H -1.370 -0.959 -3.018", "H -0.544 -2.455 2.407", "H 0.023 -2.066 1.012"], "saddle 4": ["Si 2.329 1.942 -1.383", "O 1.410 0.600 -1.122", "Si -0.201 0.131 -1.255", "Si -0.820 1.058 -3.362", "Si -1.748 1.162 0.175", "Si -0.555 -2.165 -1.522", "O 0.466 -0.857 0.894", "O 1.869 -1.261 0.841", "O -0.727 -2.594 2.443", "O -0.843 -0.570 4.394", "O 0.747 1.023 2.698", "H 3.728 1.596 -1.046", "H 1.864 3.060 -0.525", "H 2.238 2.357 -2.805", "H -2.203 0.614 -3.706", "H -0.831 2.551 -3.404", "H 0.065 0.613 -4.480", "H -3.011 1.388 -0.586", "H -2.090 0.378 1.389", "H -1.250 2.498 0.603", "H -1.612 -2.643 -0.591", "H -1.017 -2.508 -2.901", "H 0.691 -2.938 -1.281", "H 2.184 -0.683 0.118", "H -0.271 -1.959 1.800", "H -1.560 -2.831 2.010", "H -0.892 -1.338 3.781", "H -0.281 0.067 3.899", "H 0.640 0.319 1.979", "H 1.682 0.990 2.946"]}, "run_times": ["search by a learned potential (OrbMol-v2) plus a model of solvation (30 atoms): 867 s on 32 vCPUs (Intel Xeon).", "convergence of saddles, with the descents to their ends, by B3LYP-D4 in C-PCM water, in PySCF, 5 runs (30 atoms): 958 to 1,789 s each on 16 vCPUs (AMD EPYC, Intel Xeon).", "relaxation of the lowest candidates by B3LYP-D4 in C-PCM water, in PySCF, 4 runs (30 atoms): 569 to 715 s each on 16 vCPUs (AMD EPYC, Intel Xeon).", "vibrations by B3LYP-D4 in C-PCM water, in PySCF, 8 runs (30 atoms): 508 to 951 s each on 32 vCPUs (AMD EPYC, Intel Xeon).", "def2-TZVPD single points in PySCF, in four functionals in SMD water, and in ωB97M-V also in C-PCM and a vacuum, 9 runs (30 atoms): 559 to 971 s each on 8 vCPUs (AMD EPYC, Intel Xeon).", "search by a learned potential (OrbMol-v2) plus a model of solvation, 3 runs (12 to 19 atoms): 233 to 329 s each on 16 vCPUs (AMD EPYC).", "relaxation of the lowest candidates by B3LYP-D4 in C-PCM water, in PySCF, 2 runs (18 to 19 atoms): 213 to 238 s each on 8 vCPUs (AMD EPYC, Intel Xeon).", "vibrations by B3LYP-D4 in C-PCM water, in PySCF, 2 runs (18 to 19 atoms): 272 to 291 s each on 16 vCPUs (AMD EPYC).", "relaxation of the lowest candidates by B3LYP-D4 in C-PCM water, in PySCF, 3 runs (3 to 12 atoms): 17 to 139 s each on 4 vCPUs (AMD EPYC).", "vibrations by B3LYP-D4 in C-PCM water, in PySCF, 3 runs (3 to 12 atoms): 7 to 170 s each on 4 vCPUs (AMD EPYC).", "search by a learned potential (OrbMol-v2) plus a model of solvation, 2 runs (3 to 4 atoms): 10 to 60 s each on 4 vCPUs (AMD EPYC).", "def2-TZVPD single points in PySCF, in four functionals in SMD water, and in ωB97M-V also in C-PCM and a vacuum, 5 runs (3 to 19 atoms): 18 to 304 s each on 4 vCPUs (AMD EPYC, Intel Xeon)."]}